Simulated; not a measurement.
{"film": "amorphous InGaZnO₄ (cooled at 270 K/ps)", "defect": "one added H", "series": "Added H atoms in amorphous InGaZnO₄ (cooled at 270 K/ps), from site to site", "method": "Plane-wave PAW DFT in our DFT code, at the one k-point (¼, ¼, ¼) and at the film's own fixed lattice. r²SCAN found the structures, with the middle of a smooth cutoff at 330 eV in the searches and then at 540 eV. HSE06, DD-PBE0 and HISS are single points at those structures, at 510 eV. DD-PBE0 has 1/ε∞ = 0.279 of exact exchange, by the film's calculated ε∞, and HISS is a double range-separated hybrid. An even number of electrons was relaxed without spin, and then tested for a lower magnetic state in r²SCAN, but in the hybrids only at saddles with a narrow gap. \"HSE06, relaxed\" is no single point, but has each structure converged again in HSE06. At each charge DFT relaxed starting structures about the site, and for a full shell that stayed there a learned potential proposed more. The lowest form at the site was taken, which needn't be the lowest in the cell. Where hops were searched, it then settled, step by step, into any lower minimum that it reaches with its electrons kept, either over less than 0.2 eV or, if that minimum is no hop away, by a way no higher than its lowest hop. Values are for the settled form unless they say otherwise. H was searched throughout one sphere, of radius 3.5 Å about an O, so its forms lie at different places. At +1 it's a hydroxyl. At −1 it was searched as H⁻ on metal, and separately as a hydroxyl beside two electrons that metals trap within 4.2 Å of the H, and a level takes the lower of those in each method unless it says otherwise. That second search mostly began by drawing two metals together as the O between them made way. It had no learned potential, hops or settling, so how fast its form arises is unknown, and charge 0 wasn't started from it. A formation energy has the Fermi level at the conduction edge, counts O from ½O₂ and H from ½H₂ at rest, and has Kumagai and Oba's correction for a charge's images. A level (q/q′) is the Fermi level at which those charges tie. Levels are counted from the same method's conduction edge in the perfect cell, with its atoms at rest, so a negative one is in the gap and a positive one in the band. That edge is at Γ, from a 2×2×2 mesh. Electrons that spread over more than a quarter of the atoms are the band's, and give no value. Atoms' shares and charges, lengths and harmonic wavenumbers are r²SCAN's. A free energy adds the ideal gas and three modes for each atom that comes or goes, and no other change in the film's vibrations or edges. To see whether the glass itself had relaxed, each full shell's form was undone, with any missing O put back in the best of up to 25 holes. A form one hop away wasn't, and may include such a gain. It's the end of one of the lowest few hops, and others may end lower. In, Ga and Zn count as bonded to O within 2.65, 2.35 and 2.5 Å, and to H within 2.45, 2.2 and 2.25. A bond to O is broken or made if it passes that by 0.15 Å on both sides. Coordinates are in Å from the O, the vacant site, the H or the middle of two H.", "film's_making": "The film is modelled by 8 cubic, periodic and stoichiometric cells of 168 atoms, with no surface and no hydrogen of their own. A learned potential cooled each from a melt, at 270 K/ps from 1,900 to 700 K, at no pressure. r²SCAN relaxed the cells to zero pressure, though a cube keeps a shear stress of about 1 GPa, and aged them: it put a vacancy (neutral, and +2) or a proton at each O, or a hydride beside each metal atom, relaxed, undid that and relaxed again, and kept any form that was over 0.04 eV lower with no O–O or metal–metal bond. A wider search can still find lower ones. A sputtered or ALD film isn't made so, and its structure may differ.", "known_errors": "At 34 sites r²SCAN's search was repeated with twice the effort and another seed. Of their 60 forms, 49 kept their energy within 0.05 eV. Seven came out lower, by up to 0.4 eV (about 30% of r²SCAN's gap), and four higher, by up to 0.75. Forms in five compositions were relaxed again in cells eight times as large, in r²SCAN at the lower cutoff and with no new search. Some bare vacancies then gave their electrons to the band, and fell by 0.4 to 1.5 eV (30% of r²SCAN's gap or more), so the small cell can hold forms that a film wouldn't. They were all three neutral ones whose filled level lay within 0.3 eV of the conduction edge, three of 13 from there to 0.7, and seven of nine at +1 within 0.6, but none of 13 deeper forms. With electrons kept at the defect, 39 levels moved by 0.05 eV (root mean square; 4% of that gap), and 81 formation energies by 0.06, but 20 others, in which more than five atoms move over 0.5 Å, by 0.18 (15%). At the same structures, 16 r²SCAN levels differed in VASP by 0.04 eV, and 40 formation energies by 0.07 (root mean squares; 3 and 5% of the gap). From each method's conduction edge, 29 levels lay on average 0.57 eV higher in r²SCAN than in the RPA with G₀W₀'s edge, and 0.40 higher in HSE06 (19 and 14% of G₀W₀'s gap). DD-PBE0's and HISS's differed from the RPA's by 2 and 5% of it (root mean squares), though their gaps are 17% wider. Those tests were made before the hydroxyl was searched at −1. With about twice the starts its energy stayed within 0.05 eV at 17 of 24 sites, fell at six, by up to 0.3 eV (about 25% of r²SCAN's gap), and rose at one, by 0.4. A site then also starts from the whole cell's other minima, which lowered about one in eight, by a median of 0.3 eV and up to 1.2. Others may be missed by as much. In cells eight times as large, 20 forms with two electrons trapped beside one H were relaxed again too. Five of the nine whose filled level lay over r²SCAN's conduction edge or within 0.3 eV of it gave them to the band, but none of 11 deeper ones. With their electrons kept, their levels moved by 0.05 eV (root mean square; 3% of r²SCAN's gap). With the hydroxyl, 13 r²SCAN levels differed in VASP by 0.02 eV (2% of the gap), and 11 lay on average 0.57 eV over the RPA's, HSE06's 0.36 over, DD-PBE0's 0.04 under and HISS's 0.06 over (19, 12, 1 and 2% of G₀W₀'s gap). The correction for images puts its whole charge at the H, which by a model of two point charges lowers its level by about 0.02 eV.", "lab_check": "We found no measured thermodynamic level or formation energy of this defect in an amorphous film, so those and their trends with composition are unchecked. r²SCAN and HSE06 make H a shallow donor in crystalline ZnO, In₂O₃ and β-Ga₂O₃, as H or muonium is observed to be, while DD-PBE0 and HISS put its (+1/−1) level 0.3 eV under β-Ga₂O₃'s conduction edge. In dense amorphous InGaZnO₄ each method makes the lowest H⁺ stabler than the lowest H⁻ up to the conduction edge, in all eight cells, and in HSE06 no neutral atom was stable at any of 58 sites, as measured carriers and muons imply. A hydroxyl beside two trapped electrons, which was searched after that check, is stabler than the cell's lowest H⁺ at the edge in one of them in DD-PBE0 and HISS, and in none in r²SCAN or HSE06. With no bar set, H⁻'s filled level there (at the 50 or so sites where it stood out from the valence band) was on average 27% shallower in HSE06 than a measured state that grows with H but may be OH's, and 3 to 6% deeper in HISS and DD-PBE0. Five of hydrogen's harmonic wavenumbers in crystalline ZnO and In₂O₃ were 5.3% from measured ones in r²SCAN (root mean square, with the stretches' anharmonicity taken out), which just misses our bar of 5%. HSE06's gap of amorphous InGaZnO₄ is 21% under measured ones, and DD-PBE0's and HISS's are 8 to 9% over.", "cell": {"atoms": "In24 Ga24 Zn24 O96", "side_Å": 13.06, "film's_density_g/cm³": 5.75}, "site": "cell 1, site 118, an O that was chosen at random, apart from its cell's others", "cell's_gap_eV": {"r²SCAN": 1.52, "HSE06": 2.63, "DD-PBE0": 3.61, "HISS": 3.57, "HSE06, relaxed": 2.67}, "calculated_static_permittivity_in_the_correction": 12.3, "charges": [{"charge": "+1", "starting_structures": "55, of which 10 went to another place or bonding", "hydrogen_is": "a hydroxyl", "hydrogen": [{"nearest_O_Å": 0.974, "next_O_Å": 2.02, "between_those_O_Å": 2.86, "nearest_O's_metals": "Ga at 2.02 Å (5 O), Zn at 2.07 Å (5 O), In at 2.23 Å (5 O)", "Bader_charge_e": 0.61}], "from_the_chosen_site_Å": 2.99, "film's_change": {"furthest_move": "Zn by 0.50 Å", "bonds_broken": "1 Zn–O", "bonds_made": "2 Zn–O"}, "atoms_within_3.5_Å_xyz": "H 0.00 0.00 0.00; O 0.43 0.73 -0.49; O -1.60 -0.47 1.14; Zn -1.13 -2.23 0.53; O 0.86 -2.49 -0.09; Ga 2.31 0.59 -1.22; In -0.09 2.66 0.48; Zn -0.36 1.50 -2.23; Zn -2.81 0.02 -0.42; O 2.97 0.14 0.41; O 1.58 -0.90 2.40; O -0.42 1.82 2.37; O -2.19 0.82 -1.99; Ga -1.59 0.46 2.72; O 1.97 -0.71 -2.51; In 2.24 1.15 2.13; In 2.72 -1.98 0.89", "H's_wavenumbers_cm⁻¹": [3576, 780, 762], "formation_energy_eV": {"r²SCAN": -0.76, "HSE06": -0.54, "DD-PBE0": -0.14, "HISS": -0.22, "HSE06, relaxed": -0.52}, "of_which_the_images'_correction_in_r²SCAN_eV": 0.11, "to_add_for_a_free_energy_eV": {"for its H, against 0.05 bar of H₂": {"100 °C": 0.43, "250 °C": 0.55}}}, {"charge": "0", "searched_without": "any start from the hydroxyl beside trapped electrons, which with one electron may be a form too, and the lowest", "starting_structures": "2, of which 2 gave electrons to the conduction band", "no_form": "r²SCAN found none here, and the hybrids weren't tried."}, {"charge": "−1", "searched_as": "H⁻ on metal", "starting_structures": "45, of which 12 went to another place or bonding and 9 gave electrons to the conduction band", "hydrogen_is": "H on metal", "hydrogen": [{"nearest_O_Å": 2.715, "its_metals": "Ga at 1.55 Å (3 O)", "Bader_charge_e": -0.38}], "from_the_chosen_site_Å": 4.6, "film's_change": {"furthest_move": "Ga by 1.41 Å", "move_over_0.5_Å": "1 Ga and 1 Zn", "bonds_broken": "1 Ga–O and 1 Zn–O", "bonds_made": "2 Zn–O"}, "atoms_within_3.5_Å_xyz": "H 0.00 0.00 0.00; Ga 1.11 0.47 0.98; O -2.18 0.66 1.47; O 2.68 -0.51 0.25; O 0.78 0.48 2.76; O 2.06 2.00 0.56; Zn -1.31 -2.46 -0.97; O -1.00 -1.23 -2.54; In -0.91 0.98 -2.72; O 1.25 1.36 -2.46; O 0.87 -2.67 -1.26; Zn 2.64 1.21 -1.13; O -2.08 2.05 -1.20; Ga 2.28 -2.24 -0.08; O -1.97 -2.44 0.80; Ga -3.17 1.33 0.09; Ga -2.99 -1.06 1.47", "H's_wavenumbers_cm⁻¹": [1920, 668, 543], "formation_energy_eV": {"r²SCAN": 0.79, "HSE06": 0.65, "DD-PBE0": 0.24, "HISS": 0.27, "HSE06, relaxed": 0.62}, "of_which_the_images'_correction_in_r²SCAN_eV": 0.1, "a_lower_form_one_hop_away": {"hop": "H moves among the metals", "barrier_in_r²SCAN_eV": 0.85, "formation_energy_eV": {"r²SCAN": 0.73, "HSE06": 0.64, "DD-PBE0": 0.2, "HISS": 0.18, "HSE06, relaxed": 0.6}}, "to_add_for_a_free_energy_eV": {"for its H, against 0.05 bar of H₂": {"100 °C": 0.31}}}, {"charge": "−1", "searched_as": "a hydroxyl beside two trapped electrons", "starting_structures": "97, of which 40 gave electrons to the conduction band, 17 went to another place or bonding and 5 trapped their charge elsewhere in the film", "hydrogen_is": "a hydroxyl", "hydrogen": [{"nearest_O_Å": 0.97, "next_O_Å": 2.08, "between_those_O_Å": 2.95, "nearest_O's_metals": "In at 2.14 Å (6 O), In at 2.45 Å (6 O)", "Bader_charge_e": 0.58}], "trapped_electrons": {"of_the_highest_filled_level": "In with 4 O has 19% (and gains 0.59 e), In with 4 O has 15% (and gains 0.44 e)", "closest_of_those_metals": "In–In at 2.80 Å, against 3.20 in the perfect film"}, "from_the_chosen_site_Å": 3.24, "film's_change": {"furthest_move": "O by 1.67 Å", "move_over_0.5_Å": "2 O", "bonds_broken": "2 In–O", "bonds_made": "1 In–O"}, "atoms_within_3.5_Å_xyz": "H 0.00 0.00 0.00; O -0.48 0.34 0.77; O 0.38 0.15 -2.04; Zn 1.29 1.71 -1.20; O 2.06 -1.48 0.17; In -1.85 1.93 0.33; O 2.03 1.71 0.56; Ga 1.76 -1.25 2.01; In 0.73 1.87 2.25; In -1.65 -2.11 1.44; Ga -1.32 0.32 -2.77; O -0.30 3.05 -0.90; O -0.85 -3.11 -0.35; O 0.19 -2.15 2.44; O -2.33 1.54 -1.73; Ga 1.33 -1.27 -2.81; Zn 1.15 -3.14 -0.38; O 1.44 0.19 3.18", "H's_wavenumbers_cm⁻¹": [3643, 856, 721], "trapped_electrons'_Kohn–Sham_level_eV": {"r²SCAN": -0.04, "HSE06": -0.57, "DD-PBE0": -1.42, "HISS": -1.04, "HSE06, relaxed": -0.71}, "formation_energy_eV": {"r²SCAN": 0.66, "HSE06": 0.44, "DD-PBE0": 0.06, "HISS": 0.23, "HSE06, relaxed": 0.4}, "of_which_the_images'_correction_in_r²SCAN_eV": 0.11, "to_add_for_a_free_energy_eV": {"for its H, against 0.05 bar of H₂": {"100 °C": 0.44}}, "relaxed_at_+1,_in_r²SCAN_at_the_lower_cutoff": {"over_the_form_given_at_+1_eV": 0.07, "film's_furthest_atom_from_its_first_place_Å": 0.49}}], "level_(+1/−1)_from_the_conduction_edge_eV": {"r²SCAN": 0.71, "HSE06": 0.49, "DD-PBE0": 0.1, "HISS": 0.22, "HSE06, relaxed": 0.46}, "that_level_with_each_form_at_−1_eV": {"searched as H⁻ on metal": {"r²SCAN": 0.77, "HSE06": 0.6, "DD-PBE0": 0.19, "HISS": 0.25, "HSE06, relaxed": 0.57}, "searched as a hydroxyl beside two trapped electrons": {"r²SCAN": 0.71, "HSE06": 0.49, "DD-PBE0": 0.1, "HISS": 0.22, "HSE06, relaxed": 0.46}}, "that_level_with_the_lower_forms_one_hop_away_eV": {"r²SCAN": 0.71, "HSE06": 0.49, "DD-PBE0": 0.1, "HISS": 0.2, "HSE06, relaxed": 0.46}, "stable_charge_at_the_conduction_edge,_before_any_hop": {"r²SCAN": "+1", "HSE06": "+1", "DD-PBE0": "+1", "HISS": "+1", "HSE06, relaxed": "+1"}, "those_methods_agree_on_it": true, "notes": ["In the first form at −1, it settled outside the places or the bonding that were searched, and the values are for where it went.", "In the first form at −1, the film doesn't go back once the defect is undone, but in r²SCAN stays 0.20 eV over where it began.", "In the second form at −1, in r²SCAN, the highest filled level lies over the conduction edge or within 0.3 eV of it, so in a larger cell the band may take its electrons."], "note_on_the_runs": "A run of rough relaxations has up to four, with the time of all and the steps of the longest.", "run_times": ["rough r²SCAN relaxations of a search, in our DFT code, 32 runs (168 to 169 atoms): 43 to 504 s each on 8 vCPUs (AMD EPYC, Intel Xeon).", "relaxations with a learned potential, and not DFT, 2 runs (169 atoms): 7 to 9 s each on one shared H100.", "r²SCAN relaxation and single point, in our DFT code, 5 runs (168 to 169 atoms): 169 to 396 s each on 8 vCPUs (AMD EPYC).", "single points in HSE06, DD-PBE0, HISS, with the search for lower states, in our DFT code, 3 runs (168 to 169 atoms): 38 to 47 s each on one H200.", "HSE06 relaxation and single point, in our DFT code, 3 runs (168 to 169 atoms): 22 to 26 s each on one H200.", "r²SCAN force constants by finite differences, in our DFT code, 3 runs (169 atoms): 335 to 440 s each on 8 vCPUs (AMD EPYC).", "the molecule H₂ in each method, in our DFT code (2 atoms): 52 s on one H200.", "rough r²SCAN relaxations of a search, in our DFT code, 27 runs (168 to 169 atoms): 154 to 2,825 s each on 4 vCPUs (AMD EPYC, Intel Xeon).", "single points in HSE06, DD-PBE0, HISS, with the search for lower states, in our DFT code (169 atoms): 54 s on one H100.", "HSE06 relaxation and single point, in our DFT code (169 atoms): 27 s on one H100.", "r²SCAN relaxation and single point, in our DFT code (168 atoms): 14 s on one H100.", "single points in r²SCAN, HSE06, DD-PBE0, HISS, with the search for lower states, in our DFT code (168 atoms): 129 s on one H100.", "single points in HSE06, with the search for lower states, in our DFT code (168 atoms): 36 s on one H200."]}